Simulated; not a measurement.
{"formula": "La2PdSi", "space_group": "P2_1/m", "property": "Bader charges", "method": {"name": "r²SCAN, with Bader's analysis of the density", "program": "our DFT code", "known_error": "In our tests on over 100 crystals, our DFT code's and VASP's mean charges of an element differed by 0.01 e in the median, and by about 0.3 e at most, in perchlorates, where our DFT code's match a calculation with all the electrons."}, "notes": ["A Bader charge is not an oxidation state: in a salt it's usually smaller, and in an alloy it also counts how the atoms share the space.", "Our own script averages the atoms' charges, and gives any maximum of the density on a bond between two like atoms of a non-metal or metalloid to those atoms.", "Electrons between the atoms, as in an electride, count as an atom's unless the density has a maximum there."], "structure": {"cell": {"a": 6.048, "b": 4.436, "c": 8.419, "beta": 110.52}, "sites": [["La", "2e", 0.1973, 0.25, 0.4175], ["La", "2e", 0.7094, 0.25, 0.9391], ["Pd", "2e", 0.168, 0.25, 0.7814], ["Si", "2e", 0.6338, 0.25, 0.2923]], "relaxed_in": "r²SCAN", "starting_structure": "a calculated one from the Alexandria database"}, "values": {"mean_charges_e": {"La": 1.38, "Pd": -1.39, "Si": -1.37}, "mean_basin_volumes_Å3": {"La": 24.7, "Pd": 27.8, "Si": 28.6}}, "ground_state": {"method": "r²SCAN", "program": "our DFT code", "energy_above_hull_meV_per_atom": 44, "magnetic_order": "none"}, "notes_on_the_results": {"notes": ["The remaining notes are on the crystal's structure and ground state.", "Another structure of this formula, one from Alexandria in space group Amm2, lies 20 meV per atom below the crystal."]}, "run_times": {"this_property": ["Our DFT code, r²SCAN single point with Bader charges (8 atoms, 420 k-points): 15 s on 16 vCPUs (Intel Xeon)."]}}